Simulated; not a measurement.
{"material": "amorphous Ba₀.₆Ga₀.₄O₁.₂ on 4H-SiC", "family": "amorphous insulators on GaN and silicon carbide", "design": {"channel": "4H-SiC", "host": "Ba", "guest": "Ga", "share": 0.4, "nitrogen": 0}, "what": "one cell of amorphous Ba₀.₆Ga₀.₄O₁.₂", "formula": "Ba27Ga18O54", "method": "Quenched from the melt with the learned potential PET-MAD, which also gave the vibrations, and relaxed with its cell in r²SCAN (our DFT code). The gap with vibrations is from one snapshot, so its difference from the gap at rest is noisy. A gap is at Γ. It passes over one filled level for every 20 anions, and up to as many empty ones that are spread over fewer than ten atoms. The optical permittivity is from r²SCAN in VASP.", "check_against_measurements": {"summary": "Barriers for holes were compared with 18 photoemission values from three groups, mostly of simple oxides on GaN. A change of insulator within one group's values was 0.63 eV off, against 1.03 eV for predicting no change, but among the metal oxides alone it was hardly better than predicting no change. Barriers for electrons failed the same check (1.6 eV off, no better than no change), and oxynitrides, the interface's own dipole and the other properties are unchecked.", "properties": {"barrier for holes": {"bar": "missed, with an error in a change of 0.63 eV, where 0.5 was allowed and predicting no change gives 1.03", "least_change_taken_as_resolved": "0.65 eV"}}, "failed": {"barrier for electrons": "an error in a change of 1.63 eV, against a bar of 0.50 and 1.60 for predicting no change"}}, "known_limit": "Against 12 measured cases on GaN and SiC, ten of this method's conduction edges were within about 0.8 eV, as often high as low. MgO's was about 3 eV too low, and that of an oxide of Al and Ti 1.5 eV too high. So a change in the barrier for electrons between insulators was no better than predicting none.", "caveats": ["By our own rule, a cell is partly crystallised if its cations' strongest Bragg peak is over half a perfect crystal's. Glassy ones have 0.15 to 0.4 of it, and some lie between.", "The hybrid's gaps of these glasses can miss those of real films by about 2 eV either way. Silica's is 9.9 eV against a measured 8.9 (Afanas'ev and Stesmans, 2000), and MgO's barriers on GaN are 2.3 eV for holes and 0.1 for electrons, against a measured 1.2 and 2.8 (Supardan and colleagues, 2019)."], "quench_ps": 13.8, "partly_crystallised": false, "density_g_cm3": 5.03, "optical_permittivity_zz": 3.257, "gap_ev": {"r2scan": 3.012, "hse06": 3.943, "dielectric_dependent_pbe0": 5.156, "dielectric_dependent_pbe0_with_vibrations": 4.946}, "cations": {"Ba": {"anions_around": 5.333, "median_bond_angstrom": 2.698}, "Ga": {"anions_around": 4.0, "median_bond_angstrom": 1.857}}, "largest_force_left_ev_angstrom": 0.05, "structure_from_learned_potential": {"lattice_angstrom": [[12.492, 0.0, 0.0], [0.0, 12.492, 0.0], [0.0, 0.0, 12.492]], "sites_fractional": [["Ba", 0.112, 0.6982, 0.2907], ["O", 0.8763, 0.8655, 0.2042], ["O", 0.6693, 0.1005, 0.2292], ["Ga", 0.527, 0.217, 0.5165], ["Ba", 0.7728, 0.1161, 0.6824], ["Ba", 0.5617, 0.6342, 0.1447], ["Ga", 0.3303, 0.1206, 0.0265], ["Ba", 0.0804, 0.2364, 0.5648], ["O", 0.4257, 0.7825, 0.0678], ["O", 0.9803, 0.6017, 0.1116], ["O", 0.4046, 0.0139, 0.1103], ["Ba", 0.8224, 0.1764, 0.3456], ["O", 0.942, 0.3454, 0.4419], ["Ga", 0.2158, 0.6983, 0.7989], ["O", 0.4552, 0.8443, 0.8373], ["Ga", 0.8463, 0.582, 0.0534], ["Ba", 0.8132, 0.7176, 0.3308], ["O", 0.2149, 0.6509, 0.1281], ["Ba", 0.36, 0.2366, 0.749], ["Ga", 0.9314, 0.9478, 0.5204], ["O", 0.617, 0.9205, 0.0177], ["O", 0.891, 0.8337, 0.6156], ["Ga", 0.9902, 0.4769, 0.4886], ["O", 0.2336, 0.1509, 0.4729], ["Ga", 0.725, 0.4215, 0.1304], ["Ba", 0.4038, 0.762, 0.354], ["Ga", 0.6019, 0.6582, 0.5801], ["O", 0.3166, 0.649, 0.8941], ["Ba", 0.1227, 0.5289, 0.9744], ["Ba", 0.3158, 0.441, 0.4192], ["Ba", 0.5336, 0.0347, 0.8777], ["O", 0.1933, 0.334, 0.7242], ["Ga", 0.5086, 0.9002, 0.1139], ["O", 0.44, 0.3302, 0.5513], ["Ba", 0.8341, 0.534, 0.7778], ["Ba", 0.9691, 0.8035, 0.0253], ["O", 0.5503, 0.6401, 0.9415], ["Ba", 0.2184, 0.0529, 0.2902], ["O", 0.9758, 0.584, 0.3857], ["O", 0.1214, 0.7854, 0.8694], ["Ba", 0.773, 0.0297, 0.0687], ["O", 0.7569, 0.5683, 0.1769], ["O", 0.4618, 0.7145, 0.5562], ["O", 0.4641, 0.1661, 0.3887], ["O", 0.4524, 0.1082, 0.6018], ["Ga", 0.4776, 0.4474, 0.634], ["Ba", 0.0525, 0.1344, 0.0501], ["Ga", 0.2903, 0.5368, 0.176], ["O", 0.3378, 0.5205, 0.6359], ["O", 0.7874, 0.9679, 0.4811], ["Ga", 0.988, 0.9375, 0.2659], ["Ga", 0.2126, 0.3358, 0.131], ["Ba", 0.6776, 0.7823, 0.8506], ["O", 0.371, 0.9517, 0.4314], ["O", 0.9172, 0.5367, 0.6], ["Ba", 0.4482, 0.4658, 0.9344], ["Ba", 0.4397, 0.8951, 0.6461], ["O", 0.7063, 0.1228, 0.8833], ["O", 0.4018, 0.5653, 0.2631], ["O", 0.6781, 0.7542, 0.4913], ["O", 0.1154, 0.8917, 0.1966], ["O", 0.7829, 0.3278, 0.2227], ["O", 0.5057, 0.3855, 0.7613], ["O", 0.8301, 0.6769, 0.9443], ["O", 0.135, 0.5773, 0.754], ["O", 0.0812, 0.3387, 0.0691], ["Ba", 0.071, 0.9682, 0.7888], ["O", 0.2217, 0.0581, 0.9494], ["Ba", 0.9702, 0.4239, 0.232], ["Ba", 0.0468, 0.6984, 0.5809], ["O", 0.9778, 0.0577, 0.6053], ["Ba", 0.6808, 0.3149, 0.8849], ["O", 0.9603, 0.9915, 0.9416], ["Ba", 0.7479, 0.4027, 0.5407], ["O", 0.4287, 0.2014, 0.9539], ["O", 0.7851, 0.3336, 0.7204], ["O", 0.2673, 0.199, 0.143], ["Ba", 0.2431, 0.8536, 0.0356], ["O", 0.2474, 0.6606, 0.4567], ["O", 0.6702, 0.2093, 0.5135], ["Ga", 0.3649, 0.0909, 0.478], ["O", 0.5561, 0.8418, 0.2407], ["O", 0.5683, 0.5182, 0.5436], ["O", 0.6548, 0.9184, 0.6783], ["O", 0.0049, 0.8818, 0.4085], ["Ga", 0.7442, 0.8558, 0.5812], ["O", 0.9941, 0.0844, 0.2529], ["O", 0.1323, 0.4566, 0.5357], ["Ba", 0.6029, 0.9885, 0.3766], ["O", 0.2572, 0.7578, 0.6703], ["O", 0.2017, 0.4297, 0.2497], ["Ba", 0.5225, 0.2245, 0.187], ["O", 0.8125, 0.4436, 0.0058], ["O", 0.5869, 0.4065, 0.0885], ["Ga", 0.4377, 0.7315, 0.9255], ["O", 0.2978, 0.4373, 0.0623], ["Ga", 0.1921, 0.4679, 0.6724], ["Ga", 0.3247, 0.6611, 0.5807], ["O", 0.682, 0.6489, 0.6997]]}, "structure_after_r2scan": {"lattice_angstrom": [[12.776, 0.129, -0.152], [0.129, 12.374, 0.353], [-0.152, 0.353, 12.18]], "sites_fractional": [["Ba", 0.0953, 0.6926, 0.2744], ["O", 0.8879, 0.856, 0.1856], ["O", 0.6677, 0.0982, 0.2336], ["Ga", 0.5328, 0.2108, 0.5269], ["Ba", 0.7859, 0.1034, 0.7012], ["Ba", 0.5558, 0.6232, 0.1697], ["Ga", 0.3301, 0.12, 0.033], ["Ba", 0.08, 0.241, 0.5818], ["O", 0.4219, 0.7778, 0.0823], ["O", 0.9811, 0.5998, 0.105], ["O", 0.4027, 0.0052, 0.1145], ["Ba", 0.8198, 0.1658, 0.3561], ["O", 0.9487, 0.3416, 0.4517], ["Ga", 0.228, 0.704, 0.7931], ["O", 0.4479, 0.8537, 0.8459], ["Ga", 0.8472, 0.5845, 0.0505], ["Ba", 0.8085, 0.7206, 0.3257], ["O", 0.2138, 0.6522, 0.125], ["Ba", 0.3625, 0.2373, 0.7561], ["Ga", 0.9301, 0.9423, 0.5135], ["O", 0.6141, 0.9153, 0.0277], ["O", 0.8926, 0.825, 0.6127], ["Ga", 0.9878, 0.477, 0.4913], ["O", 0.2397, 0.1755, 0.4818], ["Ga", 0.7253, 0.4268, 0.139], ["Ba", 0.3705, 0.7758, 0.3279], ["Ga", 0.5971, 0.6613, 0.5712], ["O", 0.3233, 0.6511, 0.8978], ["Ba", 0.1212, 0.533, 0.9695], ["Ba", 0.3067, 0.4216, 0.4256], ["Ba", 0.5298, 0.0398, 0.8829], ["O", 0.1984, 0.337, 0.7358], ["Ga", 0.5073, 0.8936, 0.1215], ["O", 0.4508, 0.3283, 0.5582], ["Ba", 0.8193, 0.5394, 0.7689], ["Ba", 0.9707, 0.8099, 0.9943], ["O", 0.5501, 0.6424, 0.9585], ["Ba", 0.1919, 0.0583, 0.3118], ["O", 0.9668, 0.5807, 0.3781], ["O", 0.1323, 0.7914, 0.8577], ["Ba", 0.7688, 0.0241, 0.0811], ["O", 0.7569, 0.5766, 0.1725], ["O", 0.4589, 0.7139, 0.5325], ["O", 0.4674, 0.1728, 0.3944], ["O", 0.452, 0.1031, 0.6109], ["Ga", 0.4855, 0.4468, 0.6352], ["Ba", 0.0552, 0.1358, 0.0316], ["Ga", 0.2856, 0.5314, 0.1773], ["O", 0.3433, 0.5182, 0.6311], ["O", 0.7894, 0.962, 0.4686], ["Ga", 0.9872, 0.9359, 0.252], ["Ga", 0.2091, 0.3311, 0.1305], ["Ba", 0.6708, 0.785, 0.8608], ["O", 0.3569, 0.9645, 0.4316], ["O", 0.9176, 0.5371, 0.6013], ["Ba", 0.4488, 0.4679, 0.94], ["Ba", 0.4499, 0.8868, 0.6419], ["O", 0.7044, 0.1168, 0.8909], ["O", 0.3936, 0.5517, 0.2705], ["O", 0.6796, 0.7569, 0.4873], ["O", 0.1172, 0.9013, 0.1895], ["O", 0.7803, 0.3394, 0.2489], ["O", 0.5109, 0.3843, 0.7708], ["O", 0.8356, 0.6781, 0.9297], ["O", 0.1494, 0.5841, 0.7504], ["O", 0.0809, 0.3374, 0.0627], ["Ba", 0.1009, 0.9807, 0.769], ["O", 0.2317, 0.0681, 0.9369], ["Ba", 0.9703, 0.4148, 0.2319], ["Ba", 0.0521, 0.6982, 0.5747], ["O", 0.9827, 0.0536, 0.5883], ["Ba", 0.685, 0.3149, 0.8886], ["O", 0.9736, 0.002, 0.9055], ["Ba", 0.7513, 0.3913, 0.5316], ["O", 0.431, 0.2042, 0.9686], ["O", 0.7873, 0.3277, 0.723], ["O", 0.2598, 0.1898, 0.1474], ["Ba", 0.2439, 0.8583, 0.0322], ["O", 0.2386, 0.6665, 0.448], ["O", 0.6726, 0.1992, 0.5255], ["Ga", 0.3647, 0.1018, 0.4807], ["O", 0.5521, 0.8336, 0.2563], ["O", 0.5802, 0.5163, 0.5476], ["O", 0.6645, 0.9192, 0.6745], ["O", 0.0064, 0.8825, 0.4019], ["Ga", 0.7481, 0.8499, 0.5806], ["O", 0.9752, 0.084, 0.2341], ["O", 0.1301, 0.4612, 0.5387], ["Ba", 0.5948, 0.9809, 0.3858], ["O", 0.2718, 0.762, 0.6609], ["O", 0.1944, 0.423, 0.2486], ["Ba", 0.5183, 0.2274, 0.1877], ["O", 0.8116, 0.4435, 0.0132], ["O", 0.5896, 0.4088, 0.098], ["Ga", 0.4375, 0.7336, 0.9367], ["O", 0.2958, 0.4336, 0.0634], ["Ga", 0.1999, 0.4716, 0.6737], ["Ga", 0.3268, 0.6624, 0.5678], ["O", 0.6632, 0.663, 0.7037]]}, "run_times": ["r²SCAN and HSE06 on the channel's crystal in our DFT code (8 atoms): 8 s on 16 vCPUs (Intel Xeon).", "melt, quench and vibrations of the glass with PET-MAD, 6 runs (99 atoms): 1,330 to 1,946 s each on 4 vCPUs (AMD EPYC).", "r²SCAN relaxation of the glass in our DFT code, 6 runs (99 atoms): 360 to 731 s each on 16 vCPUs (Intel Xeon).", "levels of the glass in our DFT code, once with HSE06 and twice with dielectric-dependent PBE0, 6 runs (99 atoms): 467 to 1,939 s each on 16 vCPUs (Intel Xeon).", "melt and quench of the insulator on the channel with PET-MAD, 10 runs (279 atoms): 958 to 2,612 s each on 16 vCPUs (AMD EPYC).", "r²SCAN relaxation of the stack in our DFT code, 10 runs (375 atoms): 363 to 871 s each on 16 vCPUs (Intel Xeon)."]}